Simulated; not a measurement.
{"formula": "GdVO4", "space_group": "I4_1/amd", "property": "dielectric response", "method": {"name": "PBEsol+U (U = 2.4 eV on V) perturbation theory, at 0 K, in its magnetic order", "program": "dft", "known_error": "In our tests of PBEsol on magnetic insulators, nearly all with a U, the electronic permittivity was typically 17% above the measured one (17 crystals, whose mean errors ran from 5 to 40%), and the static one typically 15% off, mostly too high, and at worst by about 43% (19, many measured at room temperature)."}, "notes": ["The indices and the reflectance, at normal incidence, hold well below the gap and above the vibrations, and the polarisability is by Clausius and Mossotti's relation. A single permittivity is a mean over directions, and the single index and the reflectance follow from the mean electronic permittivity. The principal indices are listed lowest first, and the birefringence is their spread.", "Tensors have x along a and y in the plane of a and b, and a Born tensor is that of the atom at its site's listed position, with a row for each direction of the field.", "The listed frequencies are harmonic, at Γ and transverse, with each degenerate set given once. Stability away from Γ wasn't calculated.", "The remaining notes are on the crystal's structure and ground state.", "In a wide-gap oxide of Ti, V, Nb, Ta, Mo or W, the gap in r²SCAN is typically 0 to 15% below the measured edge of absorption, by our tests.", "r²SCAN can choose the wrong magnetic order, or give one to a crystal that really has none."], "values": {"static_permittivity": 12.4, "electronic_permittivity": 4.5, "ionic_permittivity": 7.87, "refractive_index": 2.12, "principal_refractive_indices": [2.047, 2.047, 2.261], "birefringence": 0.215, "reflectance_below_the_gap": 0.129, "electronic_polarisability_Å3_per_formula_unit": 10.5, "static_permittivity_tensor": [[10.5, 0, 0], [0, 10.5, 0], [0, 0, 16.1]], "electronic_permittivity_tensor": [[4.19, 0, 0], [0, 4.19, 0], [0, 0, 5.11]], "born_charges_e": [{"site": "Gd", "mean": 4.52, "tensor": [[4.31, 0, 0], [0, 4.31, 0], [0, 0, 4.96]]}, {"site": "V", "mean": 3.94, "tensor": [[3.4, 0, 0], [0, 3.4, 0], [0, 0, 5.02]]}, {"site": "O", "mean": -2.12, "tensor": [[-0.75, 0, 0], [0, -3.11, -1.19], [0, -1.18, -2.49]]}], "infrared_active_frequencies_cm-1": [169, 207, 248, 295, 432, 776, 802], "permittivity_that_each_adds": [2.55, 3.02, 0.63, 0.0, 0.06, 1.02, 0.58], "other_optical_frequencies_cm-1": [85, 111, 120, 152, 164, 235, 247, 256, 331, 369, 370, 441, 462, 811, 821, 875, 888], "highest_polar_longitudinal_frequency_cm-1": 942}, "measured": ["Measured: highest zone-centre phonon 884 cm⁻¹ (Raman)."], "structure": {"origin_choice": 2, "cell": {"a": 7.215, "c": 6.34}, "sites": [["Gd", "4a", 0, 0.75, 0.125], ["V", "4b", 0, 0.25, 0.375], ["O", "16h", 0, 0.0677, 0.2032]], "relaxed_in": "r²SCAN", "starting_structure": "a measured one from the Crystallography Open Database"}, "ground_state": {"method": "r²SCAN", "program": "dft", "energy_above_hull_meV_per_atom": 0, "magnetic_order": "antiferromagnetic"}, "notes_on_the_results": {"notes": ["Perturbation theory here doesn't take r²SCAN with spin, so the crystal was relaxed again in PBEsol+U, with a U of 2.4 eV on V. These results are for that crystal, and the structure that is given is the one from which it began. The new cell is 1.4% smaller, and its gap on the k-mesh is 3.04 eV.", "Of the 7.87 that the ions add to the mean permittivity, 3.02 comes from the vibration at 207 cm⁻¹ (kinetic energy 49% O, 40% Gd and 11% V), 2.55 from that at 169 cm⁻¹ (36% O, 35% Gd and 29% V) and 1.02 from that at 776 cm⁻¹ (67% O and 33% V). The polar vibrations' mean frequency, weighted by what each adds and taken over inverse squares, is 213 cm⁻¹.", "The lowest optical vibration's kinetic energy is 100% O, and the highest one's 100% O.", "The structure's symmetry forbids piezoelectricity."]}, "run_times": {"this_property": ["PBEsol+U single point, 2 runs (12 atoms, spin-polarised): 12 s (4×4×4 k-mesh) and 32 s (256 k-points) on 4 vCPUs (AMD EPYC).", "PBEsol+U relaxation (12 atoms, 4×4×4 k-mesh, spin-polarised, 6 steps): 54 s on 4 vCPUs (AMD EPYC).", "PBEsol+U single point with band energies, 2 runs (12 atoms, 256 k-points, spin-polarised): 38 s (bands at 4 k-points) and 62 s (bands at 60 k-points) on 4 vCPUs (AMD EPYC).", "PBEsol+U DFPT Γ-point phonons, permittivity and Born charges with their ground state (12 atoms, 4×4×4 k-mesh, spin-polarised): 3.0 min on 16 vCPUs (AMD EPYC).", "Together these used 60 vCPU-minutes."]}}